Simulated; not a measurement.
{"formula": "C2H6AuO2PS2", "space_group": "P-1", "property": "electric field gradients and quadrupole couplings", "method": {"name": "r²SCAN+rVV10", "program": "dft", "known_error": "These runs use's own PAW data, which differ from the ground state's."}, "notes": ["The gradients are for atoms at rest. Vzz is the tensor's principal value of largest size. A coupling is the size of eQVzz/h, for the isotope's tabulated quadrupole moment Q (Stone, IAEA, INDC(NDS)-0833, 2021). A site's number counts its element's sites in the structure's order.", "Spin–orbit coupling is left out, which can move the gradients at and beside Au. In our tests it moved some heavy elements' by next to nothing, and Bi's in Bi₂Se₃ by over half.", "Our tests had no ²H. Where water or a CH₃, NH₃ or NH₄ group turns, a measured coupling is an average, and can be far smaller.", "The remaining notes are on the crystal's structure and ground state.", "In a crystal of molecules, the gap in r²SCAN+rVV10 was typically 35 to 45% narrower than by G₀W₀ in our tests.", "With spin–orbit coupling a gap in r²SCAN+rVV10 is usually too narrow, so it needn't be nearer the real one than the gap without."], "caution": "Some of these results are doubtful; see the notes after them.", "values": {"sites": {"Au1": {"Vzz_1e21_V_per_m2": -48.4, "asymmetry": 0.08, "Vzz_axis": "towards a neighbouring S", "isotope": "197Au", "quadrupole_coupling_size_MHz": 640, "highest_NQR_line_MHz": 321}, "Au2": {"Vzz_1e21_V_per_m2": -47.7, "asymmetry": 0.15, "Vzz_axis": "towards a neighbouring S", "isotope": "197Au", "quadrupole_coupling_size_MHz": 631, "highest_NQR_line_MHz": 317}, "H1": {"Vzz_1e21_V_per_m2": 2.56, "asymmetry": 0.1, "isotope": "2H", "quadrupole_coupling_size_MHz": 0.177, "highest_NQR_line_MHz": 0.137}, "H2": {"Vzz_1e21_V_per_m2": 2.56, "asymmetry": 0.1, "isotope": "2H", "quadrupole_coupling_size_MHz": 0.177, "highest_NQR_line_MHz": 0.137}, "H3": {"Vzz_1e21_V_per_m2": 2.64, "asymmetry": 0.1, "isotope": "2H", "quadrupole_coupling_size_MHz": 0.182, "highest_NQR_line_MHz": 0.142}, "H4": {"Vzz_1e21_V_per_m2": 2.62, "asymmetry": 0.1, "isotope": "2H", "quadrupole_coupling_size_MHz": 0.181, "highest_NQR_line_MHz": 0.14}, "H5": {"Vzz_1e21_V_per_m2": 2.59, "asymmetry": 0.1, "isotope": "2H", "quadrupole_coupling_size_MHz": 0.179, "highest_NQR_line_MHz": 0.139}, "H6": {"Vzz_1e21_V_per_m2": 2.62, "asymmetry": 0.11, "isotope": "2H", "quadrupole_coupling_size_MHz": 0.181, "highest_NQR_line_MHz": 0.141}, "H7": {"Vzz_1e21_V_per_m2": 2.6, "asymmetry": 0.09, "isotope": "2H", "quadrupole_coupling_size_MHz": 0.18, "highest_NQR_line_MHz": 0.139}, "H8": {"Vzz_1e21_V_per_m2": 2.56, "asymmetry": 0.09, "isotope": "2H", "quadrupole_coupling_size_MHz": 0.177, "highest_NQR_line_MHz": 0.137}, "H9": {"Vzz_1e21_V_per_m2": 2.64, "asymmetry": 0.09, "isotope": "2H", "quadrupole_coupling_size_MHz": 0.183, "highest_NQR_line_MHz": 0.141}, "H10": {"Vzz_1e21_V_per_m2": 2.58, "asymmetry": 0.11, "isotope": "2H", "quadrupole_coupling_size_MHz": 0.179, "highest_NQR_line_MHz": 0.139}, "H11": {"Vzz_1e21_V_per_m2": 2.58, "asymmetry": 0.1, "isotope": "2H", "quadrupole_coupling_size_MHz": 0.178, "highest_NQR_line_MHz": 0.138}, "H12": {"Vzz_1e21_V_per_m2": 2.62, "asymmetry": 0.09, "isotope": "2H", "quadrupole_coupling_size_MHz": 0.181, "highest_NQR_line_MHz": 0.14}, "C1": {"Vzz_1e21_V_per_m2": 5.52, "asymmetry": 0.02}, "C2": {"Vzz_1e21_V_per_m2": 5.6, "asymmetry": 0.05}, "C3": {"Vzz_1e21_V_per_m2": 5.5, "asymmetry": 0.04}, "C4": {"Vzz_1e21_V_per_m2": 5.53, "asymmetry": 0.06}, "P1": {"Vzz_1e21_V_per_m2": 3.43, "asymmetry": 0.96}, "P2": {"Vzz_1e21_V_per_m2": 3.22, "asymmetry": 0.92}, "O1": {"Vzz_1e21_V_per_m2": 15.5, "asymmetry": 0.65, "isotope": "17O", "quadrupole_coupling_size_MHz": 9.59, "highest_NQR_line_MHz": 2.69}, "O2": {"Vzz_1e21_V_per_m2": 15.0, "asymmetry": 0.75, "isotope": "17O", "quadrupole_coupling_size_MHz": 9.29, "highest_NQR_line_MHz": 2.56}, "O3": {"Vzz_1e21_V_per_m2": 15.2, "asymmetry": 0.75, "isotope": "17O", "quadrupole_coupling_size_MHz": 9.39, "highest_NQR_line_MHz": 2.59}, "O4": {"Vzz_1e21_V_per_m2": 15.4, "asymmetry": 0.64, "isotope": "17O", "quadrupole_coupling_size_MHz": 9.51, "highest_NQR_line_MHz": 2.67}, "S1": {"Vzz_1e21_V_per_m2": -16.9, "asymmetry": 0.94, "isotope": "33S", "quadrupole_coupling_size_MHz": 28.4, "highest_NQR_line_MHz": 16.2}, "S2": {"Vzz_1e21_V_per_m2": 16.3, "asymmetry": 0.94, "isotope": "33S", "quadrupole_coupling_size_MHz": 27.3, "highest_NQR_line_MHz": 15.5}, "S3": {"Vzz_1e21_V_per_m2": -16.4, "asymmetry": 0.99, "isotope": "33S", "quadrupole_coupling_size_MHz": 27.6, "highest_NQR_line_MHz": 15.9}, "S4": {"Vzz_1e21_V_per_m2": -16.9, "asymmetry": 0.99, "isotope": "33S", "quadrupole_coupling_size_MHz": 28.3, "highest_NQR_line_MHz": 16.3}}}, "structure": {"cell": {"a": 6.832, "b": 9.405, "c": 12.305, "alpha": 106.75, "beta": 98.41, "gamma": 104.28}, "sites": [["Au", "2i", 0.0096, 0.0202, 0.1345], ["Au", "2i", 0.0623, 0.9881, 0.6287], ["H", "2i", 0.0309, 0.5588, 0.1846], ["H", "2i", 0.1293, 0.4181, 0.2284], ["H", "2i", 0.2786, 0.5424, 0.1643], ["H", "2i", 0.227, 0.6882, 0.4061], ["H", "2i", 0.2878, 0.6142, 0.6137], ["H", "2i", 0.3027, 0.8949, 0.4703], ["H", "2i", 0.3532, 0.5768, 0.7466], ["H", "2i", 0.3744, 0.8096, 0.3384], ["H", "2i", 0.3796, 0.3904, 0.0004], ["H", "2i", 0.3854, 0.2029, 0.917], ["H", "2i", 0.4013, 0.2499, 0.0698], ["H", "2i", 0.5462, 0.7009, 0.7023], ["C", "2i", 0.1228, 0.4788, 0.1652], ["C", "2i", 0.3472, 0.7969, 0.4207], ["C", "2i", 0.4098, 0.5985, 0.6728], ["C", "2i", 0.4433, 0.2958, 0.0015], ["P", "2i", 0.1911, 0.7512, 0.9832], ["P", "2i", 0.3221, 0.2974, 0.5618], ["O", "2i", 0.0342, 0.3665, 0.0483], ["O", "2i", 0.3334, 0.6398, 0.9759], ["O", "2i", 0.4759, 0.4694, 0.6115], ["O", "2i", 0.4622, 0.1996, 0.5071], ["S", "2i", 0.0963, 0.2788, 0.4293], ["S", "2i", 0.2371, 0.251, 0.7022], ["S", "2i", 0.2409, 0.8539, 0.8627], ["S", "2i", 0.2497, 0.8888, 0.1505]], "relaxed_in": "r²SCAN+rVV10", "starting_structure": "a measured one from the Crystallography Open Database"}, "ground_state": {"method": "r²SCAN+rVV10", "program": "dft", "energy_above_hull_meV_per_atom": 133, "magnetic_order": "none"}, "notes_on_the_results": {"notes": ["By Löwdin's projections in the DFT code, Au1's d orbitals hold 9.69 electrons, and dxy + dx²−y² − (dxz + dyz)/2 − dz² is +0.24, with z along the axis of Vzz; Au2's d orbitals hold 9.69 electrons, and dxy + dx²−y² − (dxz + dyz)/2 − dz² is +0.24, with z along the axis of Vzz. These counts move charge from anions to cations, so they compare only between sites with like neighbours, and to about 0.03 electron. A positive imbalance makes Vzz more positive, but uneven p orbitals, which aren't counted, often outweigh it.", "The gradient at Au1 and Au2 is less sure than the known error says. Those of linear gold(I) were 11 to 38% too small, and those of square-planar gold(III) up to 1.9 mm/s off, most of all where the measured one is near zero.", "Where the asymmetry is near 1, Vzz's sign and axis say little.", "The remaining notes are on the crystal's structure and ground state.", "Its volume ends 5% smaller than in the measured structure from which it began. The calculation leaves out thermal and zero-point expansion."]}, "run_times": {"this_property": ["r²SCAN+rVV10 single point with electric field gradients (56 atoms, 72 k-points): 2.5 min on 4 vCPUs (Intel Xeon).", "r²SCAN+rVV10 single point (56 atoms, 72 k-points): 58 s on 16 vCPUs (Intel Xeon).", "Together these used 26 vCPU-minutes."]}}